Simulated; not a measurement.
{"formula": "BaSb2O6", "space_group": "Fddd", "property": "Bader charges", "method": {"name": "r²SCAN, with Bader's analysis of the density", "program": "our DFT code", "known_error": "In our tests on over 100 crystals, our DFT code's and VASP's mean charges of an element differed by 0.01 e in the median, and by about 0.3 e at most, in perchlorates, where our DFT code's match a calculation with all the electrons."}, "notes": ["A Bader charge is not an oxidation state: in a salt it's usually smaller, and in an alloy it also counts how the atoms share the space.", "Our own script averages the atoms' charges, and gives any maximum of the density on a bond between two like atoms of a non-metal or metalloid to those atoms.", "The values leave out spin–orbit coupling.", "The remaining notes are on the crystal's structure and ground state.", "The gap in r²SCAN is typically 20 to 30% too narrow, by our tests."], "structure": {"origin_choice": 2, "cell": {"a": 7.673, "b": 7.904, "c": 18.361}, "sites": [["Ba", "8a", 0.125, 0.125, 0.125], ["Sb", "16g", 0.125, 0.125, 0.5399], ["O", "16e", 0.4635, 0.125, 0.125], ["O", "32h", 0.0871, 0.3761, 0.0252]], "relaxed_in": "r²SCAN", "starting_structure": "a guess, made by putting other elements into another crystal's structure, and relaxing or resizing it with learned potentials"}, "values": {"mean_charges_e": {"Ba": 1.7, "Sb": 3.02, "O": -1.29}, "mean_basin_volumes_Å3": {"Ba": 25.0, "Sb": 9.5, "O": 15.8}}, "ground_state": {"method": "r²SCAN", "program": "our DFT code", "energy_above_hull_meV_per_atom": 51, "magnetic_order": "none"}, "notes_on_the_results": {"notes": ["The remaining notes are on the crystal's structure and ground state.", "The crystal lies 51 meV per atom above another structure of this formula, a measured one (COD 2009658) in space group P-31m."]}, "run_times": {"this_property": ["Our DFT code, r²SCAN single point with Bader charges (18 atoms, 147 k-points): 47 s on 4 vCPUs (Intel Xeon)."]}}